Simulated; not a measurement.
{"step": "AlH3(N(CH3)3)* → AlH3* + N(CH3)3*", "covered_by": "CH2CHCH2*, 3 in the cell, or 3.3 a nm²", "face": "CoAl(110)", "about": "Part of a network of reactions for the thermal atomic layer deposition of CoAl on itself. The slab was cut from the crystal at rev-vdW-DF2's lattice (a = 2.839 Å), and is 6.2 Å thick, with its lowest 50% of atoms held and Al and Co outermost. It's the face that NiAl and RhAl have lowest in rev-vdW-DF2, and its surface energy is 5% above that of CoAl's own lowest, (210), at the middle of the film's range of chemical potentials. In rev-vdW-DF2's tests of this slab with Cl, CO and an adatom, a finer k-mesh than the energies' moved an energy of adsorption by up to 0.02 eV (0.8%), a wider cell (where the site was the same) by 0.006 eV (0.3%), and more held layers by 0.04 eV (1.9%), where the percentages are of those energies' mean size. The clean slab has no moment in rev-vdW-DF2, but r²SCAN+rVV10 has a magnetic state that is 41 meV an atom lower, which isn't used.", "method": "Plane-wave PAW DFT in our DFT code. rev-vdW-DF2 made the structures and vibrations, from starts that learned potentials proposed, and r²SCAN+rVV10, optB88-vdW and RPBE are single points on those structures. optB88-vdW is close kin to rev-vdW-DF2, so their agreement shows little. RPBE has no dispersion, so it binds large fragments too weakly, to the slab and to each other. A star marks what is adsorbed. Energies are electronic, with no zero-point energy unless they say so. PET-MAD ran with D3 dispersion. The slab is Al32Co32, with its lowest 32 atoms held, in a cell of 0.91 nm² by 25 Å, with a dipole correction. Its k-mesh is 2×2 shifted for structures and 3×3 shifted for energies, which are extrapolated from a Gaussian smearing of 0.2 eV. Each energy had a search for lower electronic states. rev-vdW-DF2's also tested for a magnet, and the other methods have spin only where it found one. In a bond or a structure the slab's atoms are marked (s) and the layer's (l), and z is from the slab's highest atom under the layer alone. Atoms count as bonded within 1.22 times the sum of their covalent radii plus 0.1 Å, and hollows of different stacking aren't told apart. Wavenumbers are with the slab held still, so by the reduced mass the stretch of a bond to one of its atoms is too low, by up to about half where that atom is much the lighter. The layer is held still too, so the stretch of a heavy atom's bond to one of its light atoms can be several times too low. The layer's copies are spectators, and whatever the equation names is added to them. Every structure has that same count, which stay whole on the slab but are arranged anew, and its energy is taken against the layer alone, as its own search arranged it, which needn't be the lowest way. What is added can squeeze the spectators into the rest of a small cell, which can cost more than on a wide face at this coverage. Only a metal atom that is added, bare or in a complex, may bond to spectators, and not if one of its ligands is their like. Any other bond to one counts as another species, and so as another step. Whether such a layer would form, or last at a process's temperature, isn't tested here. Each reactant and product is at its lowest found, in a cell of its own with the whole layer. But AlH3(N(CH3)3)* was sought by landing the free molecule, so a lower form may lie behind a barrier. A path may pass through such a form, and the values still count from the given one.", "the_layer_alone_in_rev-vdW-DF2": {"copies_by_their_bonds": {"C to 1 Co (×3)": 2, "C to 1 Al and 1 Co; C to 1 Co (×2)": 1}}, "search": "The learned potential PET-MAD began 18 scans and 40 guesses with the bonds half made, tried tops in 32 further arrangements of the spectators, and refined the lowest. A further search put DFT's top on the clean face among the spectators. DFT tried only the lowest few paths, and a lower one may exist. Moves between sites, of the spectators too, are taken to be faster than the step.", "known_errors": ["Against 15 barriers of small molecules on Ru, Rh, Ir and NiAl, derived from measurements (three are those of functionals that match molecular beams, one of them RPBE), the mean absolute error was 0.41 eV (46% of the mean size) in rev-vdW-DF2, 0.50 (55%) in r²SCAN+rVV10, 0.35 (39%) in optB88-vdW and 0.16 (18%) in RPBE. On average rev-vdW-DF2 put the 7 from the gas 0.56 eV (77%) too low, the 5 splittings on the surface 0.29 eV (31%) too low and the 3 recombinations 0.28 eV (22%) too high. In rev-vdW-DF2, 29 differences between them of over 0.2 eV (0.87 on average) were 58% off, and 86% had the right sign. So rev-vdW-DF2 missed our pass mark (0.2 eV and 25%, with differences under 50% off and 85% right in sign). RPBE met it. Trends between faces are barely tested. No measured case had a halogen, a precursor or a large ligand, or was on Mo or a silicide.", "In all 26 whole reactions that were checked against tabulated enthalpies (of metal halides, carbonyls and RuO₄), all four methods put the way from the gaseous precursor to the film too far uphill, by a mean 1.6 to 1.9 eV a molecule (47% to 57% of the mean size). Their spread doesn't show this error, and how it's shared among the steps is unknown.", "That check is of clean faces. Among spectators only two values were checked, water's binding among O on Ru and CO's barrier to burning among O on Rh (with 0.44 of a layer, against the measured 0.5), and the mean absolute error was 0.18 eV (20% of the mean size) in rev-vdW-DF2, 0.33 (37%) in r²SCAN+rVV10, 0.18 (21%) in optB88-vdW and 0.27 (30%) in RPBE. These are too few for a pass.", "A lower arrangement may exist. A fragment that is no step's reactant has seldom had such a start.", "Of 161 random states and tops on covered faces, a search twice as long from another seed found one lower by over 0.1 eV for 29 (18%), by 1.12 eV at most, and only a higher one for 25. It found one for 1 of the 2 that had none.", "In 14 random cases with no spin in the narrower cells, VASP's r²SCAN+rVV10 gave the saddles' heights over their two ends within 0.008 eV of this program's on average (1.0% of their mean size), and 0.04 eV at worst."], "outcome": "On the lowest proposed path DFT couldn't converge this step's saddle, so the barrier is only an estimate, which may be too high or too low. The top is no stationary point: DFT relaxed it with its reacting coordinates held where PET-MAD's path was highest, and with springs on any other bond within the adsorbate that was about to part. ", "top_above_the_reactants_eV": {"clean": {"rev-vdW-DF2": 0.77, "r²SCAN+rVV10": 0.88, "optB88-vdW": 0.76, "RPBE": 0.59}}, "top_above_the_free_molecule_eV": {"clean": {"rev-vdW-DF2": -2.67, "r²SCAN+rVV10": -3.04, "optB88-vdW": -2.53, "RPBE": -1.88}}, "entrance": "PET-MAD pressed the molecule through the layer onto the slab and lifted it off in several ways, and DFT relaxed only the highest point of the lowest one or two, with the height of its centre held and springs that keep its bonds from stretching far, which can raise it. A point whose layer then moved by over 0.8 Å is passed over, so the easiest way in may be lower. It lay 3.1 Å from the slab, and at -0.54 eV against the free molecule in rev-vdW-DF2. So no clear barrier over the gas was seen, but the potential may hide one further in. The layer moved by up to 0.4 Å in that relaxation, so a point further in may lie higher.", "in_rev-vdW-DF2": {"apart": {"AlH3(N(CH3)3)*": "Al to 2 Al and 2 Co; H to 1 Co (×2)"}, "at_the_top": {"bonds_to_the_slab_Å": {"Al1–Co(s)": [2.33, 2.35], "Al1–Al(s)": [2.69, 3.01], "H15–Co(s)": [1.55], "H16–Co(s)": [1.56]}, "own_bonds_Å": {"C2–N6": 1.46, "N6–C7": 1.46, "N6–C11": 1.46, "Al1–H15": 1.82, "Al1–H16": 1.85, "Al1–H17": 1.59}, "bader_charge_e": 0.25, "bader_charges_e": {"Al1": 1.92, "C2": 0.33, "N6": -0.96, "C7": 0.33, "C11": 0.33}, "work_function_eV": {"the_layer_alone": 4.0, "with_it": 3.63}, "wavenumbers_cm-1": "13 43 43 70 116 145 168 204 270 287 304 312 321 395 412 417 422 518 535 819 909 973 1019 1021 1033 1083 1085 1172 1249 1252 1385 1388 1425 1430 1432 1434 1452 1455 1457 1657 1686 1867 2824 2824 2838 2963 2965 2970 3015 3020 3022", "to_the_nearest_spectators_Å": ["H15–H(l) 2.06", "Al1–H(l) 3.07", "Al1–H(l) 3.37"], "structure_Å": "Al1 0.00 0.00 1.78; C2 1.63 -0.06 5.27; H3 0.80 0.60 4.98; H4 2.57 0.40 4.93; H5 1.66 -0.12 6.38; N6 1.46 -1.37 4.65; C7 0.20 -1.97 5.04; H8 0.14 -2.15 6.14; H9 -0.64 -1.32 4.75; H10 0.08 -2.94 4.54; C11 2.57 -2.24 5.04; H12 2.46 -3.22 4.56; H13 3.53 -1.80 4.71; H14 2.62 -2.38 6.14; H15 1.48 0.98 1.38; H16 -0.50 -1.74 1.42; H17 -0.49 0.41 3.24; Al(s) -1.51 1.07 -0.18; Al(s) 1.90 -1.33 -0.15; Co(s) 1.00 1.01 -0.10; Co(s) -0.61 -1.28 -0.07; H(l) 2.16 2.60 2.46; H(l) -2.97 0.56 2.33; H(l) -0.43 3.32 2.16"}}, "notes": ["Where a top lies below the reactants or the products, the barrier is only the rise to the higher of those."], "doubts": ["Some of these results are doubtful; see the notes after them."], "notes_on_the_results": {"doubts": ["On PET-MAD 21 of 112 starts of AlH3(N(CH3)3)* on the clean face broke up, so it may split as it lands. Its state is only the lowest that stayed whole."]}, "run_times": ["a search for a fragment's layers with the learned potential PET-MAD (128 atoms): 2,204 s on 16 vCPUs (AMD EPYC).", "anneals by molecular dynamics, and relaxations with a learned potential, and not DFT (88 atoms): 140 s on one shared H100.", "relaxations with a learned potential, and not DFT (88 atoms): 2 s on one shared H100.", "rev-vdW-DF2 relaxation of a slab in our DFT code, 4 runs (88 atoms): 90 to 140 s each on 16 vCPUs (AMD EPYC).", "rev-vdW-DF2 single point on a slab in our DFT code, with a search for lower electronic states, 3 runs (88 to 105 atoms): 59 to 1,200 s each on 16 vCPUs (AMD EPYC, Intel Xeon).", "a search for a fragment's poses with the learned potential PET-MAD (81 atoms): 1,030 s on 16 vCPUs (AMD EPYC).", "a search for a step's saddles with the learned potential PET-MAD, 3 runs (81 to 105 atoms): 1,233 to 1,533 s each on 16 vCPUs (AMD EPYC).", "a search for a fragment's poses among spectators with the learned potential PET-MAD (105 atoms): 1,000 s on 16 vCPUs (AMD EPYC).", "rev-vdW-DF2 search for a saddle and its ends in our DFT code, with the learned potential PET-MAD choosing the steps (105 atoms): 981 s on 16 vCPUs (AMD EPYC).", "r²SCAN+rVV10 single point on a slab in our DFT code, with a search for lower electronic states, 2 runs (88 to 105 atoms): 133 to 249 s each on 16 vCPUs (AMD EPYC, Intel Xeon).", "optB88-vdW single point on a slab in our DFT code, with a search for lower electronic states, 2 runs (88 to 105 atoms): 33 to 56 s each on 16 vCPUs (AMD EPYC).", "RPBE single point on a slab in our DFT code, with a search for lower electronic states, 2 runs (88 to 105 atoms): 28 to 33 s each on 16 vCPUs (AMD EPYC).", "rev-vdW-DF2 force constants of an adsorbate by finite differences in our DFT code, 3 runs (105 atoms): 260 to 696 s each on 16 vCPUs (AMD EPYC, Intel Xeon)."]}